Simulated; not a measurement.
{"formula": "Eu4OBr6", "space_group": "P6_3mc", "property": "a calculation that gave no result", "of": {"calculation": "magnetocrystalline anisotropy", "settings": {"functional": "r2SCAN", "self-consistent": true}}, "method": {"name": "magnetocrystalline anisotropy, for the crystal as relaxed in r²SCAN+rVV10", "program": "dft"}, "notes": ["The remaining notes are on the crystal's structure and ground state.", "r²SCAN can make the volume of a compound of divalent Eu 5% too small.", "r²SCAN puts europium's filled 4f states too high, so the real gap may be much wider than r²SCAN's.", "r²SCAN+rVV10 can choose the wrong magnetic order, or give one to a crystal that really has none."], "structure": {"cell": {"a": 9.734, "c": 7.421}, "sites": [["Eu", "2b", "1/3", "2/3", 0], ["Eu", "6c", 0.2002, 0.7998, 0.4151], ["O", "2b", "1/3", "2/3", 0.3149], ["Br", "6c", 0.1376, 0.8624, 0.028], ["Br", "6c", 0.4668, 0.5332, 0.7102]], "relaxed_in": "r²SCAN+rVV10", "starting_structure": "a measured one from the Crystallography Open Database"}, "ground_state": {"method": "r²SCAN+rVV10", "program": "dft", "energy_above_hull_meV_per_atom": 0, "magnetic_order": "ferromagnetic"}, "notes_on_the_results": {"notes": ["The anisotropy is not settled, since the spins' response to spin–orbit coupling comes out unstable. An unstable response may be the method's fault, or the calculated collinear order may be no minimum."]}, "run_times": {"this_calculation": ["r²SCAN single point with force-theorem magnetic anisotropy, stopped by an error, 3 runs (22 atoms, 3×3×3 k-mesh, spin-polarised): 2.3 to 3.1 min each on 16 vCPUs (AMD EPYC), summing to 8.2 min."]}}